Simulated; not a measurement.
{"title": "Selective deposition: RuO₄ [ruthenium tetroxide] on a layer of the inhibitor SiMe₃(NMe₂) [(dimethylamino)trimethylsilane] on amorphous SiO₂ with 4.1 OH per nm²", "layer": {"each_molecule_binds_by": "SiMe₃(NMe₂) + H* → SiC₃H₉* + C₂H₇N", "molecules_in_the_full_cell": 4, "molecules_per_nm2": 2.8, "note": "The layer is taken as given here, whether or not it would form and last at a process's temperature."}, "notation": "A star marks what is bound to the surface, and an inhibitor's group is written as its formula in square brackets.", "series": [{"series": "Selective deposition: RuO₄ [ruthenium tetroxide] on a layer of SiMe₃(NMe₂) [(dimethylamino)trimethylsilane] on each surface", "what_changes": "the surface"}, {"series": "Selective deposition: each precursor on a layer of SiMe₃(NMe₂) [(dimethylamino)trimethylsilane] on amorphous SiO₂ with 4.1 OH per nm²", "what_changes": "the precursor"}, {"series": "Selective deposition: RuO₄ [ruthenium tetroxide] on a layer of each inhibitor on amorphous SiO₂ with 4.1 OH per nm²", "what_changes": "the inhibitor"}], "method": {"slab": "The slab was cut from a glass that the learned potential PET-MAD-S 1.6 quenched from the melt, and that r²SCAN+rVV10 relaxed to zero stress. Its lower part is held, and the cut bonds there are capped with H or OH. That potential chose which silanols to condense, and annealed the top, and r²SCAN+rVV10 then chose among several forms. Learned potentials proposed the layer's packing. For this record DFT relaxed all but the 34 held atoms of the slab's 149 (Si₃₃C₁₂H₄₄O₆₀), in a periodic cell of 12.05 by 12.04 Å at 91° (1.45 nm²) that is 27.5 Å high. Those atoms and that height are the full layer's.", "dft": "Plane-wave PAW DFT, with a cutoff of 540 eV (around which the plane waves fade out), the Γ point alone, Gaussian smearing of 0.01 eV and a dipole correction. Each gas is one molecule in a box, at the same cutoff. Structures were converged on r²SCAN+rVV10's own forces, to 0.05 eV/Å, or at worst 0.1, unless a doubt says otherwise, by our optimiser, in which a learned potential only chooses the next point. Each energy is then a single point with a search for lower electronic states, magnetic ones included. The values in HSE06-D3(BJ), optB88-vdW and rev-vdW-DF2 are such single points on r²SCAN+rVV10's structures, and not those methods' own minima or saddles.", "search": "The structures were proposed by the potential PET-MAD (PET-MAD-S 1.6, learned from r²SCAN without spin), with D3(BJ) added. For binding, the whole precursor was dropped on the layer from up to 32 starts, and the lowest were briefly annealed with the layer. A reaction's own start counts as bound too, unless the potential's way in to it has a hump that would hinder it. A lower start behind such a hump is noted, or listed as a reaction if it binds by over 1.8 eV. Each search's energies count from the lowest, in DFT, of a few forms of the layer alone, among them any lower one that it had itself made. These reactions were searched, unless a note says otherwise: the sort that is fastest on the clean face and up to two others, at the roomiest places that the layer leaves, and the likeliest of a few sorts of attack on the inhibitor. For each, the precursor was lowered into the layer from up to 32 starts, held with its bonds half made, and annealed. The lowest structures were climbed to saddles, or scanned along those bonds. Where the top was low, the precursor was also drawn back out by stages, to look for a higher point on its way in. DFT then converged the best path's top and its products, but didn't follow the path between them. A saddle has a negative curvature in DFT along the reacting bonds, and may have soft unstable motions besides. Where none was reached, the top is a structure that springs held, without the springs' energy, which can lie above or below the true saddle. Where the way in has a top too, the values are for the one whose free energy at 500 K is estimated to be higher, and each rate takes whichever is higher by its own method and temperature. A second learned potential also annealed some of the best structures, and its structure is used where DFT found that clearly lower. A lower pose or path, or another reaction altogether, may exist.", "states": "All of these are r²SCAN+rVV10's, unless a key names another method. An atom's number is its place in the cell, and a bonded neighbour is any atom within about 1.3 times the sum of the covalent radii, which at a saddle can be a mere contact. Energies count from the surface before the step, with any arriving gas far away. Atoms' moments are Hirshfeld's. A slab's gap and edges are those of the whole thin slab at its k-points, surface states and underside included, so they aren't the material's own. The dipole is the whole cell's, and is positive where its positive end is on top. The room above a site is the mean distance to the inhibitors' nearest heavy atom from points 1.5, 3 and 4.5 Å above it, each counted up to 6 Å. Positions are those of the precursor and the atoms that hold it, with the vacuum along +z.", "rates": "Rates are by transition-state theory, from each named method's energies on r²SCAN+rVV10's structures, with a value for each temperature. The spread is the range of the methods' logarithms. rev-vdW-DF2 and optB88-vdW are close kin, so their agreement shows little. Gases are ideal, with their translation, rigid rotation, symmetry number and spin. Calculated vibrations are r²SCAN+rVV10's harmonic ones, of the whole molecule and of the surface's light atoms that it engages. A small imaginary one counts as real, and any under 50 cm⁻¹ is raised to that. Vibrations from the clean face are r²SCAN+rVV10's harmonic ones for the same sort of state without the inhibitor, so they leave out any entropy that crowding takes. Estimated vibrations come from a rule of ours, which turns a gas's rigid motions into soft vibrations and is fitted to calculated ones, so their prefactors are only typical ones. On 919 calculated states, most of them outside that fit, it misses the free energy's thermal part by 12% on average (about 13-fold in a rate at 280 °C), and by far more with bulky ligands, so it's shifted to match a like calculated state where there is one. Every site is taken to cover 0.2 nm², to match the calculated one, to ignore its neighbours and to trap each molecule that strikes it while it's empty. Desorption follows from that by detailed balance. “At once” marks a constant over kT/h, about 10¹³ s⁻¹, where this theory fails and no spread is given. A reaction's rate is how fast an unreacted site is converted for good, if that were its only reaction. A product can fall back until its by-product leaves, or until a further step uses it up, which is assumed to take a second. Only the time that a site spends unreacted is counted, so a rate can exceed that step's. The rate includes the wait for a molecule, so it can't exceed the collisions, and methods that all reach that limit may still differ on the barrier. Tunnelling, other conformers and a weakly bound molecule's free gliding are left out, so the spread isn't the whole error. These are single steps on an ideal face, and not rates of growth."}, "known_errors": ["This method's transition states missed our check against measurements: r²SCAN+rVV10 put 18 of 19, mostly of small molecules on silicon and metals, lower against the gas than experiments do, and was off by 0.38 eV on average (76% of their mean size, or 3.7 decades in a rate at 250 °C), and rev-vdW-DF2 by 0.30 eV (59%). A second check judged r²SCAN+rVV10's mean errors by pass marks that we fixed beforehand. Its measurements are mostly of small molecules, and its desorptions mostly of weakly bound ones, near 200 K. The 55 free-energy barriers to desorption from metals were 22% off, mostly too high, which passes, but is no better than guessing one value for all (rev-vdW-DF2 was 30% off, mostly too low, and misses). Without Au and Ag r²SCAN+rVV10's error is 32%, which would miss. The 31 on bare oxides and graphite were 18% off, which passes (rev-vdW-DF2 was 29% off, and misses). The 20 prefactors of desorption were 1.5 decades off, mostly too high, which only just passes, but is no better than guessing one value for all. The 16 free-energy barriers to a first reaction on metals were 26% off, mostly too low, which misses (rev-vdW-DF2 was 26% off, mostly too low, and misses). The 14 free-energy barriers to a layer's decomposition on metals were 51% off, mostly too high, which misses, and is no better than guessing one value for all (rev-vdW-DF2 was 50% off, and misses). The worst was four times too high, in a perfect layer that left its fragments no free site, and 3 more layers gave no value. The 10 chances that a precursor reacts at a collision were 4.2 decades off, too high in 8, which misses, and is no better than guessing one value for all (rev-vdW-DF2 was 4.0 decades off, too high in 8, and misses). About half of those references are our estimates from the dose that saturates a face, whereas the calculation is for its best site. The 12 chances that H₂ or CH₄ reacts at a collision with a metal were 1.6 decades off, too high in 12, which passes (rev-vdW-DF2 was 1.0 decades off, too high in 10, and passes). The 43 full layers' densities were 27% off, which misses. On metals the outcome was right for 42 of 43 molecules that react on heating, and 18 of 27 that leave whole, which misses. Another 5 of its slowest cases hadn't ended. No rate was checked for a precursor of Mo, Ru or Hf, on a native oxide, or for any precursor on a layer.", "The layer is one packing in a small periodic cell, on an ideal slab, and a missing molecule repeats in every cell. A real layer has a range of gaps, and boundaries and dirt, and can spread aside to make room. A co-reactant can also change it, as by hydrolysing a silane's remaining ligands. So these numbers don't say whether a real film grows. No barrier in a layer has been checked against a measurement.", "Forty cases on layers were searched again, from another seed and with twice the effort. In r²SCAN+rVV10, 76 bound states moved by 0.06 eV on average (5% of the binding), and three were lower by 0.2 to 0.9 eV. 126 reactions' tops moved by 0.15 eV (13% of their mean distance from the gas's level): 12 were lower by 0.2 to 1.3 eV, and 14 higher by 0.2 to 1.0. So the fastest rate at 250 °C moved over a hundredfold on 17 of 75 faces. Both searches share their potentials and their rules for sites, and can miss the same path.", "Outside the rates, energies are electronic ones, extrapolated to no smearing, with no zero-point, thermal or entropy terms and no spin–orbit coupling. They hold for this slab and coverage, and the slab's size wasn't varied for this case.", "These are calculated steps on ideal slabs, and no forecast of whether or where a film grows, even where the methods agree. A rule that we built on such steps called 22 of 50 published cases of selective deposition rightly (44%), where always saying “no selectivity” gets 25.", "The SiO₂ slab isn't in its lowest form. The values here count from the slab as it was prepared, unless they say otherwise."], "doubts": ["This is one patch of 1.5 nm² of one glass, whose sites differ from each other and from other patches'. It has strained small rings, and hollows about 5 Å deep."], "on_the_full_layer": {"the_layer_alone": {"room_above_the_roomiest_site_Å": 3.2, "gap_eV": {"r²SCAN+rVV10": 5.7, "HSE06-D3(BJ)": 6.59}, "band_edges_from_the_vacuum_eV": {"r²SCAN+rVV10": {"highest_filled": -6.93, "lowest_empty": -1.22}, "HSE06-D3(BJ)": {"highest_filled": -7.57, "lowest_empty": -0.97}}, "dipole_e_Å": 0.06}, "binding": {"value": {"quantity": "adsorption energy of the whole precursor, which is negative where it binds", "eV": {"r²SCAN+rVV10": -0.45, "HSE06-D3(BJ)": -0.4, "optB88-vdW": -0.43, "rev-vdW-DF2": -0.19}, "agreement": "The slab's 4 methods with dispersion agree on the sign, and span 0.26 eV, or 58% of r²SCAN+rVV10's value."}, "held_by": "hydrogen bonding of its O to the face's H", "shortest_distances_Å": {"its O to the face's H": 2.06}, "height_of_its_Ru_above_the_undisturbed_layer's_highest_heavy_atom_Å": -1.6, "bader_charge_of_the_bound_molecule_e": -0.07}, "reactions": [{"sort": "addition of the face's O–H to its oxo ligand", "equation": "O–H* + RuO₄ → O–RuO₃(OH)*", "outcome": "DFT converged a saddle, which in the learned potential leads from the whole precursor to the products. On the way in between the inhibitors, the potential found no hump that lay above both its own top of the reaction and a level 1.1 eV under the gas.", "values": [{"quantity": "energy of the saddle, from the layer and the gas apart", "eV": {"r²SCAN+rVV10": 1.41, "HSE06-D3(BJ)": 1.68, "optB88-vdW": 1.47, "rev-vdW-DF2": 1.67}, "agreement": "The slab's 4 methods with dispersion agree on the sign, and span 0.27 eV, or 19% of r²SCAN+rVV10's value."}, {"quantity": "barrier, from the bound precursor to the saddle", "eV": {"r²SCAN+rVV10": 1.86, "HSE06-D3(BJ)": 2.09, "optB88-vdW": 1.9, "rev-vdW-DF2": 1.86}, "agreement": "The slab's 4 methods with dispersion span 0.23 eV, or 12% of r²SCAN+rVV10's value."}, {"quantity": "that top less the same reaction's on the clean face, each from its own reactants apart, in its own cell and at its own best site, which needn't be the same one", "eV": {"r²SCAN+rVV10": 0.78, "HSE06-D3(BJ)": 0.88, "optB88-vdW": 0.94, "rev-vdW-DF2": 0.96}, "agreement": "The slab's 4 methods with dispersion agree on the sign, and span 0.18 eV, or 23% of r²SCAN+rVV10's value."}, {"quantity": "reaction energy with all the products on the surface, from the layer and the gas apart", "eV": {"r²SCAN+rVV10": 1.19, "HSE06-D3(BJ)": 1.47, "optB88-vdW": 1.28, "rev-vdW-DF2": 1.49}, "agreement": "The slab's 4 methods with dispersion agree on the sign, and span 0.30 eV, or 25% of r²SCAN+rVV10's value."}], "states": [{"state": "the reaction's top", "energy_eV": 1.41, "lengths_Å": {"H93–O151": 1.1, "Ru150–O92": 2.19, "O92–H93": 1.37}, "height_of_its_Ru_above_the_undisturbed_layer's_highest_heavy_atom_Å": -2.5, "bonded_neighbours_Å": {"O92": "Si72 1.62, Ru150 2.19", "H93": "O151 1.10", "Ru150": "O152 1.68, O154 1.68, O153 1.69, O151 1.81, O92 2.19", "O151": "H93 1.10, Ru150 1.81"}, "bader_charges_e": {"O92": -1.42, "H93": 0.65, "Ru150": 2.43, "O151": -0.88}, "gap_eV": {"r²SCAN+rVV10": 0.91, "HSE06-D3(BJ)": 1.68}, "dipole_e_Å": 0.14}, {"state": "the products on the surface", "energy_eV": 1.19, "lengths_Å": {"H93–O151": 0.98, "Ru150–O92": 1.99, "O92–H93": 1.87}, "height_of_its_Ru_above_the_undisturbed_layer's_highest_heavy_atom_Å": -2.6, "bonded_neighbours_Å": {"O92": "Si72 1.63, Ru150 1.99", "H93": "O151 0.98", "Ru150": "O152 1.68, O154 1.69, O153 1.70, O151 1.88, O92 1.99", "O151": "H93 0.98, Ru150 1.88"}, "bader_charges_e": {"O92": -1.33, "H93": 0.63, "Ru150": 2.44, "O151": -0.95}, "gap_eV": {"r²SCAN+rVV10": 1.09, "HSE06-D3(BJ)": 1.97}, "dipole_e_Å": 0.11}]}, {"sort": "an attack at a C–H bond of the inhibitor's, whose carbon is bonded to Si", "equation": "[C₃H₈Si]H* + RuO₄ → [C₃H₈Si]ORuO₂(OH)*"}], "rates": {"celsius": [150, 250, 350], "gas_pressure_Pa": 10, "log10_collisions_with_a_site_per_second": [4.3, 4.3, 4.2], "the_whole_molecule": {"vibrations": "estimated", "entropy_of_adsorption_J_per_mol_K_at_250_C_and_1_bar": -141, "desorption": {"log10_prefactor_per_second_at_250_C": 15.4, "arrhenius_activation_energy_eV_at_250_C": {"r²SCAN+rVV10": 0.34, "optB88-vdW": 0.32, "HSE06-D3(BJ)": 0.29}, "log10_rate_constant_per_second": {"r²SCAN+rVV10": [11.4, 12.1, 12.7], "rev-vdW-DF2": ["at once", "at once", "at once"], "optB88-vdW": [11.6, 12.3, 12.8], "HSE06-D3(BJ)": [11.9, 12.6, 13.0]}}, "log10_share_of_sites_taken_if_it_did_not_react": {"r²SCAN+rVV10": [-7.1, -7.9, -8.4], "rev-vdW-DF2": [-10.2, -10.4, -10.6], "optB88-vdW": [-7.3, -8.1, -8.6], "HSE06-D3(BJ)": [-7.6, -8.4, -8.8], "spread": [3.1, 2.5, 2.2]}}, "reactions": [{"equation": "O–H* + RuO₄ → O–RuO₃(OH)*", "note": "By r²SCAN+rVV10 at 150 °C its product mostly falls back, so its rate rests on the assumed further step, and would be higher if that is quicker.", "vibrations": "from the clean face and estimated", "over_its_transition_state_from_the_bound_molecule": {"log10_prefactor_per_second_at_250_C": 11.2, "log10_rate_constant_per_second": {"r²SCAN+rVV10": [-9.2, -5.3, -2.7], "rev-vdW-DF2": [-9.2, -5.3, -2.6], "optB88-vdW": [-9.7, -5.7, -3.0], "HSE06-D3(BJ)": [-11.9, -7.5, -4.5], "spread": [2.7, 2.2, 1.9]}}, "log10_rate_per_site_per_second_if_it_were_the_only_reaction": {"r²SCAN+rVV10": [-27.3, -24.4, -22.4], "rev-vdW-DF2": [-30.8, -27.3, -24.8], "optB88-vdW": [-28.3, -25.2, -23.1], "HSE06-D3(BJ)": [-30.5, -27.0, -24.6], "spread": [3.5, 2.9, 2.4]}}, {"equation": "[C₃H₈Si]H* + RuO₄ → [C₃H₈Si]ORuO₂(OH)*, where the inhibitor's group is in square brackets", "note": "By r²SCAN+rVV10 at 350 °C its product mostly falls back, so its rate rests on the assumed further step, and would be higher if that is quicker.", "vibrations": "calculated and estimated", "over_its_transition_state_from_the_bound_molecule": {"log10_prefactor_per_second_at_250_C": 12.0, "arrhenius_activation_energy_eV_at_250_C": {"r²SCAN+rVV10": 1.18, "rev-vdW-DF2": 0.95, "optB88-vdW": 1.1, "HSE06-D3(BJ)": 1.02}, "log10_rate_constant_per_second": {"r²SCAN+rVV10": [-2.0, 0.6, 2.5], "rev-vdW-DF2": [0.7, 2.8, 4.3], "optB88-vdW": [-1.2, 1.3, 3.0], "HSE06-D3(BJ)": [-0.1, 2.2, 3.7], "spread": [2.7, 2.2, 1.8]}}, "log10_reverse_rate_constant_per_second": {"r²SCAN+rVV10": [-5.3, -1.9, 0.5], "rev-vdW-DF2": [-1.9, 0.9, 2.8], "optB88-vdW": [-2.6, 0.3, 2.3], "HSE06-D3(BJ)": [-12.5, -7.7, -4.4], "spread": [10.6, 8.6, 7.2]}, "log10_rate_of_first_reaching_its_product_per_site_per_second": {"r²SCAN+rVV10": [-9.1, -7.3, -6.0], "rev-vdW-DF2": [-9.5, -7.6, -6.3], "optB88-vdW": [-8.5, -6.8, -5.6], "HSE06-D3(BJ)": [-7.8, -6.2, -5.1], "spread": [1.7, 1.4, 1.2]}, "log10_rate_per_site_per_second_if_it_were_the_only_reaction": {"r²SCAN+rVV10": [-9.1, -7.3, -6.6], "rev-vdW-DF2": [-9.5, -8.5, -9.1], "optB88-vdW": [-8.5, -7.3, -7.9], "HSE06-D3(BJ)": [-7.8, -6.2, -5.1], "spread": [1.7, 2.3, 4.0]}}]}}, "on_the_layer_with_one_molecule_missing": {"the_layer_alone": {"room_above_the_roomiest_site_Å": 4.3, "gap_eV": {"r²SCAN+rVV10": 5.64, "HSE06-D3(BJ)": 6.53}, "band_edges_from_the_vacuum_eV": {"r²SCAN+rVV10": {"highest_filled": -7.07, "lowest_empty": -1.43}, "HSE06-D3(BJ)": {"highest_filled": -7.71, "lowest_empty": -1.18}}, "dipole_e_Å": -0.1}, "binding": {"value": {"quantity": "adsorption energy of the whole precursor, which is negative where it binds", "eV": {"r²SCAN+rVV10": -0.49, "HSE06-D3(BJ)": -0.52, "optB88-vdW": -0.57, "rev-vdW-DF2": -0.37}, "agreement": "The slab's 4 methods with dispersion agree on the sign, and span 0.20 eV, or 41% of r²SCAN+rVV10's value."}, "held_by": "no bond or hydrogen bond, going by distances", "shortest_distances_Å": {"its O to an inhibitor's H": 2.54}, "height_of_its_Ru_above_the_undisturbed_layer's_highest_heavy_atom_Å": -0.6, "bader_charge_of_the_bound_molecule_e": -0.04}, "reactions": [{"sort": "addition of the face's O–H to its oxo ligand", "equation": "O–H* + RuO₄ → O–RuO₃(OH)*", "outcome": "DFT converged a saddle, which in the learned potential leads from the whole precursor to the products. On the way in between the inhibitors, the potential found no hump that lay above both its own top of the reaction and a level 1.1 eV under the gas.", "values": [{"quantity": "energy of the saddle, from the layer and the gas apart", "eV": {"r²SCAN+rVV10": 0.98, "HSE06-D3(BJ)": 1.14, "optB88-vdW": 0.95, "rev-vdW-DF2": 1.09}, "agreement": "The slab's 4 methods with dispersion agree on the sign, and span 0.19 eV, or 19% of r²SCAN+rVV10's value."}, {"quantity": "barrier, from the bound precursor to the saddle", "eV": {"r²SCAN+rVV10": 1.47, "HSE06-D3(BJ)": 1.67, "optB88-vdW": 1.51, "rev-vdW-DF2": 1.45}, "agreement": "The slab's 4 methods with dispersion span 0.22 eV, or 15% of r²SCAN+rVV10's value."}, {"quantity": "that top less the same reaction's on the clean face, each from its own reactants apart, in its own cell and at its own best site, which needn't be the same one", "eV": {"r²SCAN+rVV10": 0.34, "HSE06-D3(BJ)": 0.34, "optB88-vdW": 0.41, "rev-vdW-DF2": 0.38}, "agreement": "The slab's 4 methods with dispersion agree on the sign, and span 0.07 eV, or 21% of r²SCAN+rVV10's value."}, {"quantity": "reaction energy with all the products on the surface, from the layer and the gas apart", "eV": {"r²SCAN+rVV10": 0.64, "HSE06-D3(BJ)": 0.77, "optB88-vdW": 0.6, "rev-vdW-DF2": 0.75}, "agreement": "The slab's 4 methods with dispersion agree on the sign, and span 0.17 eV, or 27% of r²SCAN+rVV10's value."}], "notes": ["In HSE06-D3(BJ) the atoms' moments differ much from r²SCAN+rVV10's in the products on the surface."], "states": [{"state": "the reaction's top", "energy_eV": 0.98, "lengths_Å": {"H98–O139": 1.1, "Ru138–O97": 2.24, "O97–H98": 1.38}, "height_of_its_Ru_above_the_undisturbed_layer's_highest_heavy_atom_Å": -0.1, "bonded_neighbours_Å": {"O97": "Si79 1.61, Ru138 2.24", "H98": "O139 1.10", "Ru138": "O142 1.68, O140 1.68, O141 1.68, O139 1.81, O97 2.24", "O139": "H98 1.10, Ru138 1.81"}, "bader_charges_e": {"O97": -1.43, "H98": 0.66, "Ru138": 2.44, "O139": -0.85}, "gap_eV": {"r²SCAN+rVV10": 0.79, "HSE06-D3(BJ)": 1.58}, "dipole_e_Å": -0.02}, {"state": "the products on the surface", "energy_eV": 0.64, "lengths_Å": {"H98–O139": 0.99, "Ru138–O97": 2.01, "O97–H98": 2.06}, "height_of_its_Ru_above_the_undisturbed_layer's_highest_heavy_atom_Å": -0.1, "bonded_neighbours_Å": {"O97": "Si79 1.61, Ru138 2.01", "H98": "O139 0.99", "Ru138": "O140 1.68, O142 1.68, O141 1.69, O139 1.89, O97 2.01", "O139": "H98 0.99, Ru138 1.89"}, "bader_charges_e": {"O97": -1.37, "H98": 0.64, "Ru138": 2.46, "O139": -0.96}, "gap_eV": {"r²SCAN+rVV10": 1.16, "HSE06-D3(BJ)": 2.02}, "dipole_e_Å": -0.24}]}, {"sort": "an attack at a C–H bond of the inhibitor's, whose carbon is bonded to Si", "equation": "[C₃H₈Si]H* + RuO₄ → [C₃H₈Si]ORuO₂(OH)*", "outcome": "DFT converged a saddle, which in the learned potential leads from the whole precursor to the products. On the way in between the inhibitors, the potential found no hump that lay above both its own top of the reaction and a level 1.1 eV under the gas.", "values": [{"quantity": "energy of the saddle, from the layer and the gas apart", "eV": {"r²SCAN+rVV10": 0.86, "HSE06-D3(BJ)": 0.83, "optB88-vdW": 0.84, "rev-vdW-DF2": 0.95}, "agreement": "The slab's 4 methods with dispersion agree on the sign, and span 0.12 eV, or 14% of r²SCAN+rVV10's value."}, {"quantity": "barrier, from the bound precursor to the saddle", "eV": {"r²SCAN+rVV10": 1.35, "HSE06-D3(BJ)": 1.35, "optB88-vdW": 1.41, "rev-vdW-DF2": 1.32}, "agreement": "The slab's 4 methods with dispersion span 0.09 eV, or 7% of r²SCAN+rVV10's value."}, {"quantity": "reaction energy with all the products on the surface, from the layer and the gas apart", "eV": {"r²SCAN+rVV10": -0.77, "HSE06-D3(BJ)": -1.46, "optB88-vdW": -0.56, "rev-vdW-DF2": -0.44}, "agreement": "The slab's 4 methods with dispersion agree on the sign, and span 1.02 eV, or 132% of r²SCAN+rVV10's value."}], "states": [{"state": "the reaction's top", "energy_eV": 0.86, "lengths_Å": {"H109–O139": 1.18, "C108–O140": 2.26, "C108–H109": 1.39}, "height_of_its_Ru_above_the_undisturbed_layer's_highest_heavy_atom_Å": 0.8, "bonded_neighbours_Å": {"C108": "H111 1.09, H110 1.09, H109 1.39, Si99 1.91", "H109": "O139 1.18, C108 1.39", "O139": "H109 1.18, Ru138 1.78", "O140": "Ru138 1.75"}, "bader_charges_e": {"C108": -0.74, "H109": 0.4, "O139": -0.79, "O140": -0.7}, "gap_eV": {"r²SCAN+rVV10": 1.52, "HSE06-D3(BJ)": 2.57}, "dipole_e_Å": 0.03}, {"state": "the products on the surface", "energy_eV": -0.77, "lengths_Å": {"H109–O139": 0.97, "C108–O140": 1.44, "C108–H109": 2.29}, "height_of_its_Ru_above_the_undisturbed_layer's_highest_heavy_atom_Å": 1.2, "bonded_neighbours_Å": {"C108": "H110 1.10, H111 1.10, O140 1.44, Si99 1.93", "H109": "O139 0.97", "O139": "H109 0.97, Ru138 1.87", "O140": "C108 1.44, Ru138 1.88"}, "bader_charges_e": {"C108": -0.2, "H109": 0.57, "O139": -0.96, "O140": -0.97}, "gap_eV": {"r²SCAN+rVV10": 1.62, "HSE06-D3(BJ)": 2.77}, "dipole_e_Å": -0.02}], "positions_Å": {"the reaction's top": "Si99 12.29 1.35 16.74; C108 11.51 2.67 17.88; H109 12.80 2.99 18.28; H110 11.07 2.38 18.83; H111 10.80 3.26 17.31; Ru138 13.53 5.09 18.96; O139 13.83 3.35 18.73; O140 11.90 4.83 18.36; O141 13.52 5.51 20.58; O142 14.42 6.00 17.86"}}], "rates": {"celsius": [150, 250, 350], "gas_pressure_Pa": 10, "log10_collisions_with_a_site_per_second": [4.3, 4.3, 4.2], "the_whole_molecule": {"vibrations": "estimated", "entropy_of_adsorption_J_per_mol_K_at_250_C_and_1_bar": -141, "desorption": {"log10_prefactor_per_second_at_250_C": 15.4, "arrhenius_activation_energy_eV_at_250_C": {"r²SCAN+rVV10": 0.38, "rev-vdW-DF2": 0.25, "optB88-vdW": 0.45, "HSE06-D3(BJ)": 0.41}, "log10_rate_constant_per_second": {"r²SCAN+rVV10": [10.9, 11.8, 12.3], "rev-vdW-DF2": [12.3, 12.9, "at once"], "optB88-vdW": [10.0, 11.0, 11.7], "HSE06-D3(BJ)": [10.5, 11.5, 12.1], "spread": [2.3, 1.9, null]}}, "log10_share_of_sites_taken_if_it_did_not_react": {"r²SCAN+rVV10": [-6.6, -7.5, -8.1], "rev-vdW-DF2": [-8.0, -8.7, -9.1], "optB88-vdW": [-5.7, -6.8, -7.5], "HSE06-D3(BJ)": [-6.2, -7.2, -7.9], "spread": [2.3, 1.9, 1.6]}}, "reactions": [{"equation": "O–H* + RuO₄ → O–RuO₃(OH)*", "note": "By r²SCAN+rVV10 at 150 °C its product mostly falls back, so its rate rests on the assumed further step, and would be higher if that is quicker.", "vibrations": "from the clean face and estimated", "over_its_transition_state_from_the_bound_molecule": {"log10_prefactor_per_second_at_250_C": 11.2, "log10_rate_constant_per_second": {"r²SCAN+rVV10": [-4.5, -1.5, 0.5], "rev-vdW-DF2": [-4.3, -1.4, 0.6], "optB88-vdW": [-5.1, -2.0, 0.2], "HSE06-D3(BJ)": [-6.9, -3.4, -1.1], "spread": [2.6, 2.0, 1.7]}}, "log10_rate_per_site_per_second_if_it_were_the_only_reaction": {"r²SCAN+rVV10": [-20.7, -19.1, -17.9], "rev-vdW-DF2": [-22.0, -20.2, -18.9], "optB88-vdW": [-20.2, -18.7, -17.6], "HSE06-D3(BJ)": [-22.2, -20.3, -19.0], "spread": [2.0, 1.6, 1.4]}}, {"equation": "[C₃H₈Si]H* + RuO₄ → [C₃H₈Si]ORuO₂(OH)*, where the inhibitor's group is in square brackets", "vibrations": "calculated and estimated", "over_its_transition_state_from_the_bound_molecule": {"log10_prefactor_per_second_at_250_C": 11.6, "arrhenius_activation_energy_eV_at_250_C": {"r²SCAN+rVV10": 1.22, "rev-vdW-DF2": 1.19, "optB88-vdW": 1.28, "HSE06-D3(BJ)": 1.22}, "log10_rate_constant_per_second": {"r²SCAN+rVV10": [-2.9, -0.2, 1.7], "rev-vdW-DF2": [-2.6, 0.1, 2.0], "optB88-vdW": [-3.6, -0.7, 1.3], "HSE06-D3(BJ)": [-2.9, -0.1, 1.8], "spread": [1.0, 0.8, 0.7]}}, "log10_reverse_rate_constant_per_second": {"r²SCAN+rVV10": [-5.7, -2.2, 0.1], "rev-vdW-DF2": [-2.8, 0.1, 2.1], "optB88-vdW": [-2.9, 0.0, 2.0], "HSE06-D3(BJ)": [-13.5, -8.5, -5.2], "spread": [10.7, 8.6, 7.3]}, "log10_chance_that_a_colliding_molecule_reacts_before_it_leaves": {"r²SCAN+rVV10": [-13.8, -11.9, -11.0], "rev-vdW-DF2": [-14.9, -13.2, -13.4], "optB88-vdW": [-13.6, -12.1, -12.5], "HSE06-D3(BJ)": [-13.4, -11.6, -10.3], "spread": [1.5, 1.6, 3.1]}, "log10_rate_per_site_per_second_if_it_were_the_only_reaction": {"r²SCAN+rVV10": [-9.5, -7.7, -6.7], "rev-vdW-DF2": [-10.6, -8.9, -9.2], "optB88-vdW": [-9.3, -7.8, -8.2], "HSE06-D3(BJ)": [-9.1, -7.3, -6.1], "spread": [1.5, 1.6, 3.1]}}]}}, "run_times": ["annealing of the layer with the learned potential PET-MAD and D3(BJ), 2 runs (137 to 149 atoms): 374 to 556 s each on 16 vCPUs (AMD EPYC).", "search for the precursor's poses on the layer with the learned potential PET-MAD and D3(BJ), 2 runs (142 to 154 atoms): 638 to 778 s each on 16 vCPUs (AMD EPYC, Intel Xeon).", "search for the precursor's reaction in the layer with the learned potential PET-MAD and D3(BJ), 4 runs (142 to 154 atoms): 1,504 to 2,892 s each on 16 vCPUs (AMD EPYC, Intel Xeon).", "r²SCAN+rVV10 relaxation of a molecule in the DFT code, with the learned potential PET-MAD choosing the steps (5 atoms): 27 s on 8 vCPUs (AMD EPYC).", "r²SCAN+rVV10 single point of a molecule in the DFT code, with a search for lower electronic states (5 atoms): 35 s on 8 vCPUs (AMD EPYC).", "r²SCAN+rVV10 relaxation, with the learned potential PET-MAD choosing the steps, 16 runs (137 to 154 atoms): 31 to 153 s each on 16 vCPUs (AMD EPYC).", "anneals by molecular dynamics, and relaxations with a learned potential, and not DFT, 10 runs (142 to 154 atoms): 33 to 230 s each on one shared H100.", "r²SCAN+rVV10 single point, with a search for lower electronic states, 12 runs (137 to 154 atoms): 84 to 326 s each on 16 vCPUs (AMD EPYC).", "r²SCAN+rVV10 search for a saddle in the DFT code, with the learned potential PET-MAD choosing the steps, 6 runs (142 to 154 atoms): 153 to 298 s each on 16 vCPUs (AMD EPYC, Intel Xeon).", "rev-vdW-DF2 single point, with a search for lower electronic states, 2 runs (137 to 149 atoms): 41 to 65 s each on 16 vCPUs (AMD EPYC).", "optB88-vdW single point, with a search for lower electronic states, 2 runs (137 to 149 atoms): 66 to 97 s each on 16 vCPUs (Intel Xeon).", "HSE06-D3(BJ) single point, with a search for lower electronic states, 2 runs (137 to 149 atoms): 13 to 16 s each on one H200.", "rev-vdW-DF2 single point of a molecule in the DFT code, with a search for lower electronic states (5 atoms): 14 s on 8 vCPUs (AMD EPYC).", "optB88-vdW single point of a molecule in the DFT code, with a search for lower electronic states (5 atoms): 13 s on 8 vCPUs (AMD EPYC).", "HSE06-D3(BJ) single point of a molecule in the DFT code, with a search for lower electronic states (5 atoms): 16 s on 8 vCPUs (AMD EPYC).", "rev-vdW-DF2 single points on 5 structures in the DFT code, with a search for lower electronic states, 2 runs (142 to 154 atoms): 384 to 400 s each on 16 vCPUs (AMD EPYC).", "optB88-vdW single points on 5 structures in the DFT code, with a search for lower electronic states, 2 runs (142 to 154 atoms): 467 to 489 s each on 16 vCPUs (AMD EPYC).", "HSE06-D3(BJ) single points on 5 structures in the DFT code, with a search for lower electronic states, 2 runs (142 to 154 atoms): 94 to 95 s each on one H200.", "r²SCAN+rVV10 force constants by finite differences in the DFT code, 4 runs (137 to 154 atoms): 390 to 798 s each on 16 vCPUs (AMD EPYC, Intel Xeon).", "r²SCAN+rVV10 force constants by finite differences in the DFT code (5 atoms): 96 s on 8 vCPUs (AMD EPYC)."]}